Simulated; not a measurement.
{"formula": "Au7Zn2Al2", "space_group": "Imm2", "property": "electric field gradients and quadrupole couplings", "method": {"name": "r²SCAN", "program": "dft", "known_error": "These runs use's own PAW data, which differ from the ground state's."}, "notes": ["The gradients are for atoms at rest. Vzz is the tensor's principal value of largest size. A coupling is the size of eQVzz/h, for the isotope's tabulated quadrupole moment Q (Stone, IAEA, INDC(NDS)-0833, 2021). A site's number counts its element's sites in the structure's order.", "Spin–orbit coupling is left out, which can move the gradients at and beside Au. In our tests it moved some heavy elements' by next to nothing, and Bi's in Bi₂Se₃ by over half."], "caution": "Some of these results are doubtful; see the notes after them.", "structure": {"cell": {"a": 4.285, "b": 12.049, "c": 7.065}, "sites": [["Au", "2a", 0, 0, 0], ["Au", "4d", 0, 0.1354, 0.3407], ["Au", "4d", 0, 0.3417, 0.5535], ["Au", "4d", 0, 0.3527, 0.1313], ["Zn", "2a", 0, 0, 0.6365], ["Zn", "2b", 0, 0.5, 0.8306], ["Al", "4d", 0, 0.2021, 0.8438]], "relaxed_in": "r²SCAN", "starting_structure": "a calculated one from the Alexandria database"}, "values": {"sites": {"Au1": {"Vzz_1e21_V_per_m2": 5.21, "asymmetry": 0.67, "Vzz_axis": "along a", "isotope": "197Au", "quadrupole_coupling_size_MHz": 68.9, "highest_NQR_line_MHz": 37.0}, "Au2": {"Vzz_1e21_V_per_m2": 2.72, "asymmetry": 0.9, "Vzz_axis": "at 18° to its shortest bond (to Zn)", "isotope": "197Au", "quadrupole_coupling_size_MHz": 35.9, "highest_NQR_line_MHz": 20.2}, "Au3": {"Vzz_1e21_V_per_m2": 7.62, "asymmetry": 0.19, "Vzz_axis": "at 15° to its shortest bond (to Al)", "isotope": "197Au", "quadrupole_coupling_size_MHz": 101, "highest_NQR_line_MHz": 50.7}, "Au4": {"Vzz_1e21_V_per_m2": 11.2, "asymmetry": 0.32, "Vzz_axis": "at 86° to its shortest bond (to Al)", "isotope": "197Au", "quadrupole_coupling_size_MHz": 148, "highest_NQR_line_MHz": 75.2}, "Zn1": {"Vzz_1e21_V_per_m2": -3.07, "asymmetry": 0.7, "isotope": "67Zn", "quadrupole_coupling_size_MHz": 9.05, "highest_NQR_line_MHz": 2.51}, "Zn2": {"Vzz_1e21_V_per_m2": 1.3, "asymmetry": 0.49, "isotope": "67Zn", "quadrupole_coupling_size_MHz": 3.84, "highest_NQR_line_MHz": 1.1}, "Al": {"Vzz_1e21_V_per_m2": 1.33, "asymmetry": 0.34, "isotope": "27Al", "quadrupole_coupling_size_MHz": 4.7, "highest_NQR_line_MHz": 1.38}}}, "ground_state": {"method": "r²SCAN", "program": "dft", "energy_above_hull_meV_per_atom": 37, "magnetic_order": "none"}, "notes_on_the_results": {"notes": ["At Au2, a coarser mesh of k-points changes the gradient by 10%.", "By Löwdin's projections in the DFT code, Au1's d orbitals hold 9.71 electrons, and dxy + dx²−y² − (dxz + dyz)/2 − dz² is −0.07, with z along the axis of Vzz; Au3's d orbitals hold 9.69 electrons, and dxy + dx²−y² − (dxz + dyz)/2 − dz² is −0.02, with z along the axis of Vzz; Au4's d orbitals hold 9.70 electrons, and dxy + dx²−y² − (dxz + dyz)/2 − dz² is −0.03, with z along the axis of Vzz. These counts move charge from anions to cations, so they compare only between sites with like neighbours, and to about 0.03 electron. A positive imbalance makes Vzz more positive, but uneven p orbitals, which aren't counted, often outweigh it.", "The gradient at Au1, Au2, Au3 and Au4 is less sure than the known error says. Those of linear gold(I) were 11 to 38% too small, and those of square-planar gold(III) up to 1.9 mm/s off, most of all where the measured one is near zero.", "At Zn1, Zn2 and Al, a coarser mesh of k-points may change the gradient by up to a quarter, or by 0.04 × 10²¹ V/m² where it is small.", "Where the asymmetry is near 1, Vzz's sign and axis say little."]}, "run_times": {"this_property": ["r²SCAN single point with electric field gradients (11 atoms, 1,080 k-points): 92 s on 4 vCPUs (Intel Xeon).", "r²SCAN single point with electric field gradients on a coarser k-mesh as a check (11 atoms, 480 k-points): 62 s on 4 vCPUs (Intel Xeon).", "r²SCAN single point (11 atoms, 480 k-points): 64 s on 4 vCPUs (AMD EPYC).", "Together these used 15 vCPU-minutes."]}}